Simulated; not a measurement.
{"material": "amorphous SiO₂/largely crystalline HfO₂ with an oxide layer of 75% Ag and 25% C", "family": "dipole layers between amorphous silica and largely crystalline hafnia", "design": {"dopant": "C", "codopant": "Ag", "share": 75}, "added_cations_1e14_per_cm2": {"Ag": 5.44, "C": 1.81}, "method": "Learned potentials made this structure. NEP89 quenched the two films, and PET-MAD relaxed them, and then, with every mass set to 25 u, melted the middle of the stack at 5000 K, held it at 3200 K for 4.5 ps, cooled it to 1400 K in 9 ps and then to 100 K, and relaxed it. r²SCAN at 500 eV (PAW, Γ point, dipole correction) then relaxed it for up to 12 steps, towards 0.12 eV/Å. Atoms tagged 0 stayed where the potentials put them, and those tagged 2 moved as one body. The undoped stacks' and crystalline oxides' values were calculated beforehand in the DFT code, with the same PAW files. A threshold shift is the vacuum step of a blank, which is the same stack with a layer of HfO₂, less this stack's. In trials with C alone, no chain of bonds joined the silica to the hafnia in 12 of 16 cells. The shift of such a cell is that of two separate faces with the oxide between them, and not of a bonded gate stack. About half of the carbon was free CO₂.", "check_against_measurements": "This method missed its check: for six elements, differences between mean shifts were 0.32 V off, where 0.25 was allowed and predicting no change gives 0.44. That supports a large change's direction, and not its size. The other quantities are unchecked. No measured shift was compared for Ag. No measured shift was compared for C.", "limits": "There is no silicon channel, gate metal or fixed charge, and the layer was put at the interface by hand. The potentials have no explicit long-range electrostatics. PET-MAD's energies favour large dipoles more than r²SCAN's do, so it probably exaggerates differences between layers. The slab's free faces can set its gap. The melt's height is fixed by an assumed volume for each oxide, which the added thickness mostly repeats.", "note": "This is one small glass. Its step scatters from glass to glass by 0.6 to 1.2 V, depending on the layer, so only the mean of many is a prediction. A state's shares are as the DFT code divides it among the atoms, and another division would give other shares.", "zero_of_the_shifts": "The blank only adds HfO₂ to HfO₂, which should shift nothing, yet its vacuum step lies 0.26 ± 0.05 V from that of the stack with no layer, for an unknown cause. So the zero of these shifts is unsure by about that much, and those from the blank were mostly more negative than the measured ones.", "threshold_shift_of_all_cells_V": {"mean": -0.906, "standard_error": 0.093, "cells": 125, "mean_from_the_stack_with_no_layer": -0.631}, "r2SCAN": {"vacuum_step_hafnia_less_silica_eV": -1.031, "slab_gap_eV": 2.56, "highest_filled_state_shares": {"Si": 0.0, "O": 0.39, "Hf": 0.03, "Ag": 0.58, "C": 0.0}, "lowest_empty_state_shares": {"Si": 0.03, "O": 0.39, "Hf": 0.03, "Ag": 0.53, "C": 0.02}, "threshold_shift_V": -0.342, "largest_force_left_eV_per_angstrom": 0.101, "dopants": {"Ag": {"effective_coordination_number": 2.99, "oxygen_bond_angstrom": 2.263, "share_of_its_oxygens_on_Si": 0.29, "share_of_its_oxygens_on_Hf": 0.71}, "C": {"effective_coordination_number": 2.94, "oxygen_bond_angstrom": 1.281, "share_of_its_oxygens_on_Si": 0.17, "share_of_its_oxygens_on_Hf": 0.67}}, "Si_O_Si_bridges": 45, "oxygens_on_one_Si": 6, "O_O_bonds": 0}, "structure_from_the_learned_potentials": {"cell_angstrom": [10.5, 10.5, 29.0], "elements": "Si Si Si O Si O Si O O O O Si Si Si Si O O Si O Si Si O O Si O Si O O Si O O Si O Si O Si Si O Si Si Si O O O O O O O O Si O O O O Si O O O O O O O O O O O O O O O O O O Hf Hf O O O O O O O O O Hf O O O O O O O O Hf O O O Hf O Hf O O Hf O Hf Hf Hf O O O Hf O O Hf Hf O O Hf O O Hf Hf O O O Hf Hf O O Hf Hf O Hf O O O O Hf Hf O O Hf O O Ag Ag O Ag Ag C O O Ag O Ag O O C O", "tags": "101111000111011101011101101001101000010001110000010101001001000001010111211112112111222122212111221211221122222222112222112121111211212112121221111111111111111", "positions_angstrom": [[2.943, 6.888, 11.442], [4.583, 10.281, 6.208], [5.536, 5.758, 11.091], [0.493, 2.304, 10.723], [1.212, 9.308, 11.45], [8.41, 3.847, 10.111], [7.96, 3.932, 8.594], [3.571, 0.845, 5.45], [2.392, 4.998, 7.712], [1.79, 6.873, 17.911], [6.009, 6.706, 9.86], [9.29, 7.825, 12.271], [2.43, 1.911, 5.967], [7.07, 2.894, 15.713], [4.625, 2.985, 10.592], [2.731, 0.744, 9.782], [4.439, 0.126, 7.811], [0.36, 5.392, 12.603], [9.932, 1.533, 7.466], [6.966, 3.382, 12.514], [9.53, 3.07, 11.022], [4.461, 6.588, 12.032], [4.771, 2.489, 8.989], [1.928, 1.583, 10.935], [4.691, 4.567, 10.431], [3.667, 1.329, 8.613], [3.057, 6.554, 9.862], [2.744, 3.464, 5.539], [8.448, 7.494, 6.765], [7.918, 8.513, 12.712], [8.542, 2.195, 15.65], [3.612, 7.319, 6.495], [1.797, 6.026, 12.206], [7.721, 10.218, 6.026], [0.664, 5.128, 5.846], [2.115, 6.365, 8.544], [6.062, 6.389, 8.234], [6.679, 3.326, 14.121], [2.249, 4.91, 6.087], [8.604, 1.15, 8.32], [9.87, 1.815, 5.863], [3.169, 2.618, 11.3], [0.624, 8.975, 9.94], [9.19, 7.421, 10.681], [9.361, 3.34, 5.525], [0.924, 1.578, 5.398], [7.606, 2.42, 8.135], [9.434, 7.773, 8.043], [8.337, 8.736, 5.724], [10.201, 7.691, 9.442], [4.711, 6.505, 7.373], [5.855, 2.56, 11.601], [7.852, 10.403, 7.639], [0.033, 8.872, 12.47], [9.651, 4.77, 6.269], [9.295, 4.494, 7.841], [0.65, 6.404, 9.207], [6.132, 10.405, 5.681], [3.072, 6.178, 5.439], [9.774, 6.498, 13.081], [4.128, 8.732, 5.909], [7.008, 7.414, 7.459], [8.808, 6.131, 5.934], [6.715, 4.896, 8.223], [2.352, 7.602, 7.505], [1.572, 0.33, 11.92], [8.712, 0.802, 5.283], [2.568, 8.44, 11.667], [2.51, 1.845, 7.594], [8.874, 1.109, 9.916], [6.64, 5.02, 12.107], [10.285, 4.457, 11.497], [8.651, 1.661, 23.644], [3.001, 7.0, 19.649], [8.653, 0.029, 19.466], [6.843, 7.142, 18.338], [1.195, 1.836, 15.751], [8.621, 3.412, 21.689], [7.097, 4.129, 16.76], [9.683, 6.602, 17.977], [0.966, 8.647, 23.717], [4.617, 8.576, 20.018], [9.834, 5.143, 20.057], [1.934, 5.192, 19.916], [4.775, 5.149, 22.173], [8.654, 8.654, 23.653], [8.618, 10.401, 21.697], [10.031, 3.45, 18.009], [5.895, 3.403, 21.877], [3.405, 1.654, 23.655], [8.624, 6.912, 21.688], [0.818, 5.332, 15.954], [0.651, 6.906, 21.888], [3.234, 3.522, 19.514], [5.251, 8.544, 15.988], [4.278, 6.864, 18.048], [3.407, 8.645, 23.644], [7.365, 6.903, 23.27], [2.142, 1.786, 19.253], [10.031, 5.158, 22.175], [3.996, 9.619, 14.493], [3.151, 7.865, 15.566], [7.36, 3.407, 23.27], [3.372, 6.883, 21.695], [8.49, 6.759, 19.48], [3.042, 0.077, 19.633], [10.031, 8.652, 22.186], [3.366, 10.406, 21.699], [3.366, 3.394, 21.69], [3.405, 5.14, 23.65], [10.032, 1.655, 22.182], [0.964, 1.656, 23.712], [0.962, 5.155, 23.707], [7.362, 10.405, 23.278], [5.464, 8.613, 18.19], [4.257, 10.384, 17.979], [0.643, 3.405, 21.891], [2.116, 10.401, 23.287], [6.216, 8.65, 23.701], [0.644, 10.402, 21.904], [8.696, 3.379, 19.608], [5.822, 5.157, 18.069], [6.21, 5.154, 23.699], [4.894, 5.368, 16.205], [8.652, 5.162, 23.64], [0.611, 5.227, 18.329], [5.693, 1.408, 18.232], [7.485, 1.904, 18.992], [4.618, 1.538, 20.063], [2.114, 6.897, 23.28], [3.053, 5.981, 16.518], [2.054, 8.83, 19.649], [4.774, 1.654, 22.179], [6.842, 10.025, 18.603], [6.212, 1.66, 23.702], [9.747, 1.633, 20.13], [9.269, 8.654, 19.954], [4.783, 8.649, 22.177], [10.096, 1.845, 16.783], [5.89, 10.404, 21.893], [9.723, 0.15, 17.753], [2.115, 3.401, 23.278], [5.897, 6.899, 21.879], [4.562, 5.191, 19.977], [3.359, 2.51, 16.299], [8.073, 10.252, 11.325], [8.469, 2.754, 12.285], [5.71, 5.781, 14.27], [2.322, 0.376, 14.837], [4.095, 8.698, 15.33], [4.868, 3.302, 18.236], [2.588, 4.81, 14.758], [6.696, 8.531, 14.387], [2.502, 4.315, 17.668], [0.491, 8.793, 17.869], [7.367, 4.896, 19.423], [0.558, 4.418, 13.939], [1.327, 4.836, 14.909], [5.982, 1.786, 16.252]]}, "structure_after_r2SCAN": {"cell_angstrom": [10.5, 10.5, 29.0], "elements": "Si Si Si O Si O Si O O O O Si Si Si Si O O Si O Si Si O O Si O Si O O Si O O Si O Si O Si Si O Si Si Si O O O O O O O O Si O O O O Si O O O O O O O O O O O O O O O O O O Hf Hf O O O O O O O O O Hf O O O O O O O O Hf O O O Hf O Hf O O Hf O Hf Hf Hf O O O Hf O O Hf Hf O O Hf O O Hf Hf O O O Hf Hf O O Hf Hf O Hf O O O O Hf Hf O O Hf O O Ag Ag O Ag Ag C O O Ag O Ag O O C O", "tags": "101111000111011101011101101001101000010001110000010101001001000001010111211112112111222122212111221211221122222222112222112121111211212112121221111111111111111", "positions_angstrom": [[2.981, 6.917, 11.409], [4.583, 10.281, 6.208], [5.541, 5.763, 11.087], [0.526, 2.271, 10.655], [1.257, 9.296, 11.43], [8.438, 3.851, 10.099], [7.96, 3.932, 8.594], [3.571, 0.845, 5.45], [2.392, 4.998, 7.712], [2.039, 7.004, 17.73], [6.004, 6.712, 9.849], [9.358, 7.786, 12.25], [2.43, 1.911, 5.967], [7.294, 2.989, 15.589], [4.639, 2.982, 10.592], [2.747, 0.716, 9.774], [4.439, 0.126, 7.811], [0.4, 5.372, 12.555], [9.932, 1.533, 7.466], [7.032, 3.402, 12.43], [9.569, 3.035, 10.975], [4.476, 6.596, 12.016], [4.771, 2.489, 8.989], [1.95, 1.56, 10.922], [4.689, 4.564, 10.444], [3.667, 1.329, 8.613], [3.079, 6.557, 9.835], [2.744, 3.464, 5.539], [8.448, 7.494, 6.765], [8.011, 8.528, 12.674], [8.762, 2.295, 15.486], [3.612, 7.319, 6.495], [1.782, 6.101, 12.138], [7.721, 10.218, 6.026], [0.664, 5.128, 5.846], [2.115, 6.365, 8.544], [6.062, 6.389, 8.234], [6.801, 3.404, 14.038], [2.249, 4.91, 6.087], [8.604, 1.15, 8.32], [9.87, 1.815, 5.863], [3.193, 2.585, 11.302], [0.635, 8.979, 9.926], [9.218, 7.401, 10.666], [9.361, 3.34, 5.525], [0.924, 1.578, 5.398], [7.606, 2.42, 8.135], [9.434, 7.773, 8.043], [8.337, 8.736, 5.724], [10.218, 7.693, 9.431], [4.711, 6.505, 7.373], [5.892, 2.569, 11.572], [7.852, 10.403, 7.639], [0.132, 8.779, 12.468], [9.651, 4.77, 6.269], [9.295, 4.494, 7.841], [0.653, 6.397, 9.198], [6.132, 10.405, 5.681], [3.072, 6.178, 5.439], [9.76, 6.426, 13.047], [4.128, 8.732, 5.909], [7.008, 7.414, 7.459], [8.808, 6.131, 5.934], [6.715, 4.896, 8.223], [2.352, 7.602, 7.505], [1.571, 0.323, 11.912], [8.712, 0.802, 5.283], [2.646, 8.483, 11.602], [2.51, 1.845, 7.594], [8.896, 1.125, 9.908], [6.704, 5.035, 12.029], [10.351, 4.406, 11.463], [8.892, 1.797, 23.464], [3.232, 7.142, 19.477], [8.916, 0.16, 19.283], [7.09, 7.278, 18.18], [1.453, 2.0, 15.59], [8.862, 3.548, 21.51], [7.339, 4.257, 16.588], [9.919, 6.719, 17.78], [1.207, 8.783, 23.538], [4.85, 8.71, 19.851], [10.094, 5.277, 19.868], [2.185, 5.319, 19.728], [5.016, 5.285, 21.994], [8.896, 8.79, 23.474], [8.859, 10.537, 21.518], [10.287, 3.572, 17.816], [6.136, 3.539, 21.698], [3.646, 1.79, 23.476], [8.865, 7.048, 21.509], [1.054, 5.482, 15.798], [0.892, 7.042, 21.709], [3.478, 3.654, 19.329], [5.446, 8.7, 15.875], [4.514, 7.0, 17.874], [3.648, 8.781, 23.464], [7.606, 7.039, 23.09], [2.399, 1.923, 19.089], [10.272, 5.294, 21.996], [4.259, 9.782, 14.33], [3.387, 7.996, 15.342], [7.6, 3.543, 23.09], [3.613, 7.019, 21.516], [8.748, 6.892, 19.293], [3.279, 0.201, 19.46], [10.272, 8.788, 22.007], [3.606, 10.542, 21.52], [3.607, 3.53, 21.51], [3.646, 5.276, 23.47], [10.273, 1.791, 22.002], [1.205, 1.792, 23.533], [1.203, 5.291, 23.528], [7.604, 10.541, 23.098], [5.705, 8.744, 18.037], [4.502, 10.507, 17.825], [0.884, 3.541, 21.712], [2.357, 10.537, 23.108], [6.457, 8.786, 23.522], [0.885, 10.538, 21.724], [8.962, 3.508, 19.425], [6.067, 5.297, 17.932], [6.451, 5.29, 23.52], [5.144, 5.494, 16.043], [8.893, 5.298, 23.461], [0.859, 5.353, 18.133], [5.943, 1.522, 18.109], [7.754, 2.038, 18.8], [4.865, 1.663, 19.898], [2.356, 7.033, 23.101], [3.311, 6.126, 16.329], [2.285, 8.967, 19.48], [5.015, 1.79, 22.0], [7.087, 10.154, 18.46], [6.453, 1.796, 23.523], [10.0, 1.767, 19.952], [9.533, 8.786, 19.763], [5.024, 8.785, 21.998], [10.347, 1.978, 16.591], [6.131, 10.54, 21.714], [9.98, 0.29, 17.573], [2.356, 3.537, 23.099], [6.138, 7.035, 21.7], [4.814, 5.336, 19.799], [3.784, 2.754, 15.994], [8.158, 10.261, 11.324], [8.514, 2.717, 12.229], [6.408, 5.93, 14.335], [2.65, 0.594, 14.711], [4.32, 8.848, 15.158], [5.132, 3.432, 18.091], [2.799, 4.886, 14.595], [6.936, 8.717, 14.384], [2.775, 4.454, 17.477], [0.72, 8.903, 17.59], [7.63, 5.024, 19.239], [0.74, 4.428, 13.869], [1.546, 4.915, 14.778], [6.202, 1.891, 16.128]]}, "run_times": ["melt and quench of 2 cells with the learned potential PET-MAD, 64 runs (159 atoms): 2,135 to 7,452 s each on 4 vCPUs (AMD EPYC, Intel Xeon).", "r²SCAN relaxation, 126 runs (159 atoms): 114 to 886 s each on 16 vCPUs (AMD EPYC, Intel Xeon).", "HSE06 single point, 4 runs (159 atoms): 567 to 666 s each on 16 vCPUs (AMD EPYC, Intel Xeon)."]}